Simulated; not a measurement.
{"kind": "a ferroelectric domain wall's energy and its barrier to moving", "material": "BN", "phase": "wurtzite (P6₃mc), whose non-polar parent has flat hexagonal layers. That phase is assumed, and needn't be the stable one, nor switch in practice", "condition": "a bulk crystal strained across its polar axis, by −4% in both directions, with c relaxed, as in a film", "wall": "180° wall on (31-40), an IDB* with a kink every 3½ cells, whose step moves those kinks", "method": "Plane-wave PAW DFT at 0 K, with no applied field and no zero-point energy, in our DFT code, whose builds are named with the runs below. The main method is r²SCAN+rVV10, on whose forces the structures were relaxed. The periodic cell has 140 sites and two walls, and is 21 Å long. Its first two vectors are the single domain's, and its third was free, under that domain's own stress, so that the energies are enthalpies. The two domains were joined at a plane and relaxed, from 3 starts. The learned potential PET-MAD then relaxed 15 shaken or shifted copies of one wall, and found no other low form that passed our tests. The step is a climbing elastic band of 7 images, on which one wall moves by 0.59 Å to its next like place, everywhere at once. PET-MAD relaxed 4 starting paths, and DFT 2 of them, with steps that the potential proposed. All that was done again in r²SCAN and PBEsol, each from its own relaxed crystal. The values in LDA and HSE06 are single points on the main method's structures, stretched to each one's own lattice, which tend to agree better than separate relaxations would. Our DFT code's energies are on a 5×2×1 k-mesh through Γ, where the relaxations had it shifted, at a cutoff of 540 eV (510 in HSE06). Its search for lower electronic states was on for each of those points, which were closed shells, without spin. A real wall moves far more easily, by small nuclei and with the help of heat.", "numerical_checks": "In a few early wurtzites and PbTiO₃, VASP's wall energies and barriers on the same structures lay within 3% of these. In 19 walls a search three times as wide changed no energy by over 0.1%, and lowered no barrier by over 3.4 mJ/m² (7%). In short cells of 17 wurtzites and PbTiO₃ the RPA's wall energies lay 3 to 14% over r²SCAN's, and its barriers within 9%. In AgI, CuI and CuBr its energies were 25 to 290% higher, and its barriers up to 41%. In nine fluorites its energies lay within 3%, but for the Pbca wall's, which were about 10 mJ/m² (35 to 71%) lower, and its barriers were up to 54% higher. In longer cells GaN's values moved by under 1%, and the energy and barrier of PbTiO₃'s 90° wall by 1.5 and 11%.", "series": ["The 180° wall on (31-40), an IDB* with a kink every 3½ cells, whose step moves those kinks, in bulk BN that is strained across its polar axis, changing the biaxial strain"], "lab_check": "No measured barrier or binding energy was found, nor any directly measured wall energy, so those are unchecked. The main method met five of six marks on walls' structure and gap, which were set beforehand. At GaN's (10-10) wall one domain's Ga layers lie 7.5 pm along c from the other's N layers, against a measured 8 ± 1 (7% less), and the wall expands by 4.7 pm, against 0 ± 4, which is the miss (1.7% of the planes' spacing; Labat et al., doi:10.1021/acsnano.5b03857). That plane is lower than (11-20), as is seen. The gap there is unchanged within 0.4%, where luminescence suggests a fall of 0.55% (arXiv:1607.04036). That met its mark only barely, so small changes of a gap shouldn't be trusted. In GaN with 31% Sc, the steps between facing columns are 2% larger for the metals, and 15% smaller for N, than those imaged in a film that its authors modelled at that share (arXiv:2312.08645).", "doubts": ["Some of these results are doubtful; see the notes after them."], "wall_energy_mJ_per_m2": {"r²SCAN+rVV10": 1086.0, "r²SCAN": 1055.7, "PBEsol": 1084.9, "LDA": 1148.4, "HSE06": 1087.9}, "barrier_to_one_step_mJ_per_m2": {"r²SCAN+rVV10": 509.2, "r²SCAN": 510.9, "PBEsol": 512.3, "LDA": 538.5, "HSE06": 540.0}, "agreement": "The methods agree on the sign of the wall's energy, and span 8% of the largest value. The methods agree on the sign of the barrier, and span 6% of the largest value.", "frame": "The wall lies in the xy plane, with the domain A above it and B below, and a step moves it upwards, so that B grows. From the non-polar parent, A's cations are shifted against its anions towards +x, and B's towards −x, and at a 90° wall both towards +z as well. A row is a line of atoms along x.", "in_r²SCAN+rVV10": {"single_domain": {"lattice_Å": {"a": 2.44, "c": 4.223}, "tensile_stress_GPa": {"a": -53.6, "c": -0.1}, "change_of_polarisation_as_the_wall_passes_by_Berry_phases_µC_per_cm2": 456.2}, "expansion_across_the_wall_pm": 2, "offset_of_A's_cation_lattice_from_B's_along_x_and_y_pm": [69, 0], "rows_across_the_wall": {"columns": "element, height above the wall (Å), shift along x (Å) from the middle of its three anions in the basal plane and the two along c", "rows": ["B -4.8 -0.537", "B -4.6 -0.536", "B -4.2 -0.536", "B -4.0 -0.535", "B -3.6 -0.538", "B -3.4 -0.535", "B -3.0 -0.539", "B -2.8 -0.536", "B -2.4 -0.538", "B -2.2 -0.543", "B -1.9 -0.545", "B -1.7 -0.548", "B -1.3 -0.464", "B -1.1 -0.549", "B -0.7 -0.465", "B -0.5 -0.468", "B -0.1 -0.470", "B 0.1 0.470", "B 0.5 0.468", "B 0.7 0.465", "B 1.1 0.549", "B 1.3 0.464", "B 1.7 0.548", "B 1.9 0.545", "B 2.2 0.543", "B 2.4 0.538", "B 2.8 0.536", "B 3.0 0.539", "B 3.4 0.535", "B 3.6 0.538", "B 4.0 0.535", "B 4.2 0.536", "B 4.6 0.536", "B 4.8 0.537", "B 5.2 0.537"]}, "bonds_and_charges": {"about": "An ion's neighbours are the counter-ions within 1.27 times the mean of its three shortest bonds.", "in_a_domain": {"B": {"ions_by_number_of_neighbours": {"4": 2}, "shortest_mean_longest_bond_Å": [1.507, 1.524, 1.575], "least_and_most_Bader_charge": [2.29, 2.29]}, "N": {"least_and_most_Bader_charge": [-2.29, -2.28]}}, "within_2.9_Å_of_the_wall": {"B": {"ions_by_number_of_neighbours": {"4": 20}, "shortest_mean_longest_bond_Å": [1.475, 1.517, 1.577], "least_and_most_Bader_charge": [2.28, 2.31]}, "N": {"least_and_most_Bader_charge": [-2.31, -2.28]}}, "the_same_at_the_top_of_the_step": {"B": {"ions_by_number_of_neighbours": {"3": 1, "4": 19}, "shortest_mean_longest_bond_Å": [1.439, 1.514, 1.611], "least_and_most_Bader_charge": [2.28, 2.32]}, "N": {"least_and_most_Bader_charge": [-2.34, -2.26]}}}, "step": {"wall's_area_in_the_cell_Å2": 37.2, "images'_energies_meV": [0, 546, 1181, 976, 976, 1181, 702, 101, 0], "share_of_the_step's_dipole_by_formal_charges": [0.0, 0.13, 0.33, 0.45, 0.55, 0.67, 0.84, 0.96, 1.0], "furthest_move": "B, by 0.69 Å", "order": "The cell's 2 moving rows go one after another.", "field_that_would_tilt_every_image_below_the_start_to_first_order_MV_per_cm": 66.0}}, "in_r²SCAN": {"lattice_Å": {"a": 2.442, "c": 4.226}, "tensile_stress_GPa": {"a": -53.2, "c": -0.1}, "change_of_polarisation_as_the_wall_passes_by_Berry_phases_µC_per_cm2": 455.0}, "in_PBEsol": {"lattice_Å": {"a": 2.439, "c": 4.224}, "tensile_stress_GPa": {"a": -51.9, "c": 0.0}, "change_of_polarisation_as_the_wall_passes_by_Berry_phases_µC_per_cm2": 458.7}, "band_edges": {"about": "On the k-mesh, with the potentials lined up in the middles of the domains.", "r²SCAN+rVV10": {"gap_of_a_single_domain_eV": 5.373, "gap_of_the_cell_with_walls_eV": 5.346, "shifts_of_its_valence_and_conduction_edges_eV": [-0.02, -0.05]}, "HSE06": {"gap_of_a_single_domain_eV": 6.202, "gap_of_the_cell_with_walls_eV": 6.181, "shifts_of_its_valence_and_conduction_edges_eV": [-0.02, -0.04]}}, "structure_in_r²SCAN+rVV10": {"about": "The atoms within 5.5 Å of the plane where the domains were joined, in Å.", "cell": [[4.223, 0.0, 0.0], [0.0, 8.798, 0.0], [0.0, 5.075, 20.547]], "atoms": ["B 1.842 -0.072 -5.380", "N 0.267 -0.073 -5.381", "B -0.270 5.004 -5.186", "N 2.379 5.004 -5.186", "B 1.842 6.357 -4.794", "N 0.267 6.356 -4.795", "B -0.269 2.634 -4.601", "N 2.379 2.635 -4.600", "B 1.842 3.989 -4.210", "N 0.267 3.988 -4.210", "B -0.268 0.266 -4.012", "N 2.379 0.266 -4.011", "B 1.843 1.621 -3.624", "N 0.267 1.621 -3.625", "B -0.268 6.695 -3.426", "N 2.378 6.695 -3.425", "B 1.842 -0.750 -3.037", "N 0.266 -0.750 -3.037", "B -0.268 4.326 -2.842", "N 2.378 4.325 -2.842", "B 1.843 5.678 -2.450", "N 0.266 5.678 -2.450", "B -0.269 1.958 -2.252", "N 2.387 1.961 -2.253", "B 1.841 3.307 -1.861", "N 0.274 3.305 -1.863", "B -0.273 -0.409 -1.658", "N 2.392 -0.409 -1.663", "B 1.842 0.934 -1.319", "N 0.274 0.933 -1.316", "B -0.273 6.023 -1.072", "N 2.392 6.022 -1.076", "B 1.844 7.363 -0.730", "N 0.276 7.363 -0.726", "B -0.271 3.681 -0.521", "N 2.391 3.677 -0.522", "B 1.841 4.991 -0.139", "N 0.281 4.996 -0.138", "B 0.419 1.293 0.139", "N 1.979 1.288 0.137", "B 2.532 2.603 0.521", "N -0.131 2.607 0.522", "B 0.416 7.720 0.730", "N 1.985 7.719 0.726", "B 2.533 0.261 1.071", "N -0.131 0.262 1.075", "B 0.418 5.350 1.319", "N 1.986 5.351 1.316", "B 2.533 6.693 1.658", "N -0.132 6.694 1.663", "B 0.419 2.977 1.861", "N 1.986 2.979 1.863", "B 2.530 4.327 2.251", "N -0.126 4.324 2.252", "B 0.418 0.606 2.450", "N 1.994 0.606 2.450", "B 2.528 1.958 2.841", "N -0.118 1.959 2.841", "B 0.418 7.034 3.038", "N 1.994 7.034 3.037", "B 2.528 8.388 3.426", "N -0.118 8.387 3.425", "B 0.418 4.663 3.623", "N 1.993 4.663 3.624", "B 2.528 6.019 4.012", "N -0.118 6.018 4.012", "B 0.418 2.295 4.209", "N 1.993 2.296 4.209", "B 2.529 3.650 4.600", "N -0.119 3.649 4.598", "B 0.418 8.725 4.795", "N 1.993 8.726 4.796", "B 2.530 1.281 5.186", "N -0.118 1.281 5.185", "B 0.418 6.356 5.380", "N 1.993 6.357 5.381"]}, "notes_on_the_results": {"doubts": ["In r²SCAN+rVV10: The band didn't fully converge, and the largest force at its top is 0.03 eV/Å.", "In PBEsol: The band didn't fully converge, and the largest force at its top is 0.03 eV/Å."]}, "run_times": ["r²SCAN+rVV10 relaxation of the unit cell in our DFT code, with starts or steps proposed by the learned potential PET-MAD, and its Berry phases, 2 runs (4 atoms): 35 to 44 s each on 8 vCPUs (AMD EPYC).", "r²SCAN+rVV10 relaxations and elastic bands of a clean wall in our DFT code, with starts or steps proposed by the learned potential PET-MAD (140 atoms): 1,930 s on 16 vCPUs (AMD EPYC).", "r²SCAN+rVV10 single points in our DFT code, with a search for lower electronic states (140 atoms): 63 s on 16 vCPUs (AMD EPYC).", "LDA relaxation of the unit cell in our DFT code, with starts or steps proposed by the learned potential PET-MAD, and its Berry phases, 2 runs (4 atoms): 23 to 32 s each on 8 vCPUs (AMD EPYC).", "LDA single points in our DFT code, with a search for lower electronic states (140 atoms): 38 s on 16 vCPUs (AMD EPYC).", "HSE06 relaxation of the unit cell in our DFT code, with starts or steps proposed by the learned potential PET-MAD, 2 runs (4 atoms): 23 to 28 s each on 8 vCPUs (AMD EPYC).", "HSE06 single points in our DFT code, with a search for lower electronic states (140 atoms): 29 s on one H200.", "r²SCAN relaxation of the unit cell in our DFT code, with starts or steps proposed by the learned potential PET-MAD, and its Berry phases, 2 runs (4 atoms): 24 to 27 s each on 8 vCPUs (AMD EPYC).", "r²SCAN relaxations and elastic bands of a clean wall in our DFT code, with starts or steps proposed by the learned potential PET-MAD (140 atoms): 1,475 s on 16 vCPUs (AMD EPYC).", "r²SCAN single points in our DFT code, with a search for lower electronic states (140 atoms): 36 s on 16 vCPUs (AMD EPYC).", "PBEsol relaxation of the unit cell in our DFT code, with starts or steps proposed by the learned potential PET-MAD, and its Berry phases, 2 runs (4 atoms): 21 to 46 s each on 8 vCPUs (AMD EPYC).", "PBEsol relaxations and elastic bands of a clean wall in our DFT code, with starts or steps proposed by the learned potential PET-MAD (140 atoms): 1,782 s on 16 vCPUs (Intel Xeon).", "PBEsol single points in our DFT code, with a search for lower electronic states (140 atoms): 67 s on 16 vCPUs (AMD EPYC)."]}